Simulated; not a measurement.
{"layers_of": "O", "formula": "O", "series": "Only the coverage changes.", "face": "Ni₂Al₃(10-11)", "about": "Part of a network of reactions for the thermal atomic layer deposition of Ni2Al3 on itself. The slab was cut from the crystal at rev-vdW-DF2's lattice (a = 4.023, c = 4.895 Å), and is 8.5 Å thick, with its lowest 56% of atoms held and Al outermost. In rev-vdW-DF2 it had the lowest surface energy of 27 endings of 9 low-index faces that aren't polar, each in its smallest cell, at chemical potentials midway between those of the film's equilibria with its two neighbouring solids. In rev-vdW-DF2's tests of this slab with Cl, CO and an adatom, a finer k-mesh than the energies' moved an energy of adsorption by up to 0.01 eV (0.9%), a wider cell (where the site was the same) by 0.01 eV (0.9%), and more held layers by 0.04 eV (2.9%), where the percentages are of those energies' mean size.", "method": "Plane-wave PAW DFT in our DFT code. rev-vdW-DF2 made the structures and vibrations, from starts that learned potentials proposed, and r²SCAN+rVV10, optB88-vdW and RPBE are single points on those structures. optB88-vdW is close kin to rev-vdW-DF2, so their agreement shows little. RPBE has no dispersion, so it binds large fragments too weakly, to the slab and to each other. A star marks what is adsorbed. Energies are electronic, with no zero-point energy unless they say so. PET-MAD ran with D3 dispersion. The slab is Al60Ni30, with its lowest 50 atoms held, in a cell of 1.21 nm² by 22.5 Å, with a dipole correction. Its k-mesh is 2×2 shifted for structures and 3×3 for energies, which are extrapolated from a Gaussian smearing of 0.2 eV. Each energy had a search for lower electronic states. rev-vdW-DF2's also tested for a magnet, and the other methods have spin only where it found one. Each layer is the lowest that was found with every copy whole and touching the slab, and with no atom of the slab over about 1.8 Å from its site. It has to repeat with the cell, so an order that doesn't fit is missed. Copies may not come within bonding distance, of about 1.25 single bonds, except by metal, Si or B atoms, or as bare P. Nothing here tests a layer against breaking up, or against a compound of the film.", "known_errors": ["Against 9 binding energies of H, O and small molecules on Ru, Rh and Ir, derived from measurements, the mean absolute error was 0.33 eV (29% of the mean size) in rev-vdW-DF2, 0.49 (43%) in r²SCAN+rVV10, 0.33 (29%) in optB88-vdW and 0.29 (25%) in RPBE. In rev-vdW-DF2, all of them were too strong. RPBE's error is mostly that of NH₃ and two alkanes, which it binds too weakly or not at all. In rev-vdW-DF2, 7 differences between them of over 0.2 eV (0.61 on average) were 25% off, and 100% had the right sign. So rev-vdW-DF2 missed our pass mark (0.2 eV and 25%, with differences under 50% off and 85% right in sign). Trends between faces are barely tested. No measured case had a halogen, a precursor or a large ligand, or was on Mo or a compound.", "Against the 7 densest layers seen in vacuum on Ru and Rh, the mean absolute error was 0.10 of a layer (17% of the mean size) in rev-vdW-DF2, 0.14 (23%) in r²SCAN+rVV10, 0.10 (17%) in optB88-vdW and 0.08 (14%) in RPBE. Ours end where one more molecule binds by under 30 kT, partly at assumed temperatures, and Cl's and Br's were 56% and 31% too dense in rev-vdW-DF2, though slow sticking may limit the measured ones. Against 2 measured falls of binding with coverage on Ru, the mean absolute error was 0.18 eV (41% of the mean size) in rev-vdW-DF2, 0.15 (34%) in r²SCAN+rVV10, 0.18 (40%) in optB88-vdW and 0.07 (16%) in RPBE. So rev-vdW-DF2 met our pass mark (20% in the layers, and 0.2 eV and 50% in the falls). No measured case was of a large ligand, or on Mo or a compound.", "For 42 random fragments and faces, a search twice as long from another seed differed by 0.010 eV a copy on average over 216 counts (4% of their mean change with coverage), and 0.24 at worst, where no atom of the slab had moved by over 0.8 Å. Where one had, it was 0.037 eV a copy on average over 69 counts (11% of their mean change with coverage), and 0.23 at worst.", "In 54 random cases with no spin in the narrower cells, VASP's r²SCAN+rVV10 gave the changes in a copy's mean energy with coverage within 0.011 eV of this program's on average (2.4% of their mean size), and 0.05 eV at worst."], "search": "At each count the learned potential PET-MAD began 64 to 96 relaxations, of ordered and random arrangements and of changes to the lowest. Another learned potential also ranked the lowest, with short anneals. DFT relaxed up to 4 of each count, and a lower one may exist.", "reaction": "½ O2(g) → O*", "how_to_read": "A further copy's energy is the mean for those added since the row before. Structures have z from the clean slab's highest atom. Only the last listed copy vibrates, with everything else still, and it needn't be a typical one.", "clean_face_in_rev-vdW-DF2": {"sides_Å": [[11.72, 0.0], [-5.55, 10.32]], "repeats_of_its_smallest_cell": 5, "work_function_eV": 3.87, "highest_atoms_Å": "Ni -1.27 9.65 -1.27; Ni 0.83 1.39 -1.27; Ni 2.19 7.58 -1.27; Ni 5.64 5.52 -1.28; Ni 9.09 3.45 -1.27; Ni 6.43 2.92 -1.21; Ni 2.98 4.98 -1.21; Ni 9.88 0.86 -1.21; Ni -3.93 9.11 -1.21; Ni -0.48 7.05 -1.21; Al 5.34 1.11 0.00; Al 1.90 3.17 0.00; Al 3.25 9.36 0.00; Al 6.70 7.30 0.00; Al -1.56 5.23 0.00; Al 7.98 1.59 -0.06; Al 4.53 3.67 -0.06; Al 5.88 9.85 -0.06; Al -2.38 7.78 -0.06; Al 1.07 5.72 -0.06; Al 0.63 8.89 -0.01; Al 2.72 0.63 0.00; Al 4.08 6.82 0.00; Al 7.53 4.76 -0.01; Al -0.73 2.70 -0.01"}, "layers": [{"copies": 1, "per_nm²": 0.8, "each_further_copy_eV": {"rev-vdW-DF2": -4.61, "r²SCAN+rVV10": -4.76, "optB88-vdW": -4.72, "RPBE": -4.14, "range": "0.62 eV, 14% of their mean size (0.15 eV without RPBE)", "signs": "agree"}, "in_rev-vdW-DF2": {"copies_by_their_bonds": {"O to 3 Al": 1}, "bonds_to_the_slab_Å": {"O–Al": "1.86 to 1.88"}, "mean_bader_charge_e": -1.78, "work_function_eV": 3.9, "largest_move_of_a_slab_atom_Å": 0.51, "the_last_copy's_wavenumbers_cm-1": "348 414 468", "structure_Å": "O 1.90 10.17 0.71"}}, {"copies": 3, "per_nm²": 2.5, "each_further_copy_eV": {"rev-vdW-DF2": -4.64, "r²SCAN+rVV10": -4.82, "optB88-vdW": -4.76, "RPBE": -4.15, "range": "0.67 eV, 15% of their mean size (0.18 eV without RPBE)", "signs": "agree"}, "mean_of_all_copies_eV": {"rev-vdW-DF2": -4.63, "r²SCAN+rVV10": -4.8, "optB88-vdW": -4.74, "RPBE": -4.15}, "in_rev-vdW-DF2": {"copies_by_their_bonds": {"O to 3 Al": 3}, "bonds_to_the_slab_Å": {"O–Al": "1.85 to 1.89"}, "to_the_nearest_other_copy_Å": "3.41 to 6.12", "mean_bader_charge_e": -1.78, "work_function_eV": 3.95, "largest_move_of_a_slab_atom_Å": 0.65, "the_last_copy's_wavenumbers_cm-1": "350 404 474", "structure_Å": "O -0.10 4.36 0.72; O -3.03 6.10 0.73; O 7.51 -0.18 0.68"}}, {"copies": 5, "per_nm²": 4.1, "each_further_copy_eV": {"rev-vdW-DF2": -4.45, "r²SCAN+rVV10": -4.59, "optB88-vdW": -4.58, "RPBE": -3.89, "range": "0.70 eV, 16% of their mean size (0.14 eV without RPBE)", "signs": "agree"}, "mean_of_all_copies_eV": {"rev-vdW-DF2": -4.56, "r²SCAN+rVV10": -4.72, "optB88-vdW": -4.68, "RPBE": -4.05}, "in_rev-vdW-DF2": {"copies_by_their_bonds": {"O to 3 Al": 5}, "bonds_to_the_slab_Å": {"O–Al": "1.82 to 1.90"}, "to_the_nearest_other_copy_Å": "3.35 to 4.36", "mean_bader_charge_e": -1.78, "work_function_eV": 3.82, "largest_move_of_a_slab_atom_Å": 0.6, "the_last_copy's_wavenumbers_cm-1": "338 419 464", "structure_Å": "O 0.69 3.94 0.70; O 1.98 10.14 0.72; O 3.33 1.88 0.79; O -3.11 6.20 0.71; O 4.64 8.03 0.80"}}, {"copies": 8, "per_nm²": 6.6, "mean_of_all_copies_eV": {"rev-vdW-DF2": -4.53, "r²SCAN+rVV10": -4.67, "optB88-vdW": -4.67, "RPBE": -4.07}, "in_rev-vdW-DF2": {"copies_by_their_bonds": {"O to 3 Al": 5, "O to 2 Al": 3}, "bonds_to_the_slab_Å": {"O–Al": "1.72 to 1.91"}, "to_the_nearest_other_copy_Å": "2.92 to 3.41", "mean_bader_charge_e": -1.73, "work_function_eV": 4.9, "largest_move_of_a_slab_atom_Å": 1.34, "the_last_copy_is_bonded": "O to 2 Al", "the_last_copy's_wavenumbers_cm-1": "176 550 582", "structure_Å": "O 5.68 4.57 1.71; O 1.81 10.28 0.71; O 8.19 2.80 1.62; O 4.69 8.54 0.67; O 8.18 5.77 0.81; O 3.37 1.95 0.71; O 0.62 3.96 0.69; O -2.53 9.46 1.55"}}, {"copies": 10, "per_nm²": 8.3, "mean_of_all_copies_eV": {"rev-vdW-DF2": -4.41, "r²SCAN+rVV10": -4.54, "optB88-vdW": -4.55, "RPBE": -3.9}, "in_rev-vdW-DF2": {"copies_by_their_bonds": {"O to 3 Al": 10}, "bonds_to_the_slab_Å": {"O–Al": "1.77 to 2.04"}, "to_the_nearest_other_copy_Å": "2.44 to 2.81", "mean_bader_charge_e": -1.73, "work_function_eV": 4.25, "largest_move_of_a_slab_atom_Å": 1.37, "the_last_copy's_wavenumbers_cm-1": "394 447 516", "structure_Å": "O 2.50 8.68 1.06; O 0.40 4.31 0.57; O 5.13 7.99 0.61; O 1.39 1.87 1.17; O 4.15 1.87 0.71; O 7.48 1.07 1.15; O -1.03 6.28 0.66; O 8.02 6.40 0.70; O 10.60 0.18 1.60; O 9.94 2.97 1.36"}}, {"copies": 13, "per_nm²": 10.8, "mean_of_all_copies_eV": {"rev-vdW-DF2": -4.38, "r²SCAN+rVV10": -4.52, "optB88-vdW": -4.54, "RPBE": -3.87}, "in_rev-vdW-DF2": {"copies_by_their_bonds": {"O to 3 Al": 9, "O to 2 Al": 3, "O to 2 Al and 1 Ni": 1}, "bonds_to_the_slab_Å": {"O–Al": "1.72 to 1.98", "O–Ni": "2.05"}, "to_the_nearest_other_copy_Å": "2.43 to 2.87", "mean_bader_charge_e": -1.7, "work_function_eV": 4.93, "largest_move_of_a_slab_atom_Å": 1.5, "the_last_copy_is_bonded": "O to 2 Al and 1 Ni", "the_last_copy's_wavenumbers_cm-1": "282 390 750", "structure_Å": "O 3.52 6.20 1.25; O -4.41 10.21 1.53; O 1.32 10.58 0.67; O 1.27 8.25 1.32; O 8.14 6.31 0.58; O 6.17 4.52 1.64; O -1.73 8.57 1.49; O 0.96 5.09 1.00; O 4.27 0.63 1.02; O -1.71 3.94 0.56; O 3.57 3.32 0.87; O 5.46 8.24 0.59; O 0.73 2.47 0.32"}}, {"copies": 15, "per_nm²": 12.4, "mean_of_all_copies_eV": {"rev-vdW-DF2": -4.44, "r²SCAN+rVV10": -4.56, "optB88-vdW": -4.61, "RPBE": -3.93}, "in_rev-vdW-DF2": {"copies_by_their_bonds": {"O to 3 Al": 13, "O to 2 Al": 1, "O to 2 Al and 1 Ni": 1}, "bonds_to_the_slab_Å": {"O–Al": "1.73 to 1.91", "O–Ni": "2.18"}, "to_the_nearest_other_copy_Å": "2.49 to 2.94", "mean_bader_charge_e": -1.71, "work_function_eV": 4.79, "largest_move_of_a_slab_atom_Å": 1.56, "the_last_copy_is_bonded": "O to 3 Al", "the_last_copy's_wavenumbers_cm-1": "305 514 550", "structure_Å": "O 5.17 8.36 0.81; O -0.48 8.30 1.54; O 3.63 5.82 1.51; O 9.52 0.69 0.96; O 3.84 0.63 0.37; O 6.56 5.75 1.39; O 0.72 0.49 1.40; O -3.63 8.12 0.77; O -0.52 3.38 0.96; O 5.10 3.14 1.25; O -2.37 5.97 0.66; O 2.30 2.92 1.15; O 8.19 3.30 1.29; O 2.34 8.38 1.02; O 6.70 0.58 0.73"}}, {"copies": 16, "per_nm²": 13.2, "mean_of_all_copies_eV": {"rev-vdW-DF2": -4.45, "r²SCAN+rVV10": -4.58, "optB88-vdW": -4.63, "RPBE": -3.93}, "in_rev-vdW-DF2": {"copies_by_their_bonds": {"O to 3 Al": 13, "O to 2 Al": 2, "O to 2 Al and 1 Ni": 1}, "bonds_to_the_slab_Å": {"O–Al": "1.72 to 1.92", "O–Ni": "2.18"}, "to_the_nearest_other_copy_Å": "2.48 to 2.97", "mean_bader_charge_e": -1.7, "work_function_eV": 4.93, "largest_move_of_a_slab_atom_Å": 1.59, "the_last_copy_is_bonded": "O to 3 Al", "the_last_copy's_wavenumbers_cm-1": "397 509 583", "structure_Å": "O 0.63 5.36 0.67; O 7.98 3.17 1.35; O 2.11 2.90 1.13; O 9.32 0.50 0.91; O 0.58 0.36 1.37; O -2.56 5.83 0.76; O 3.42 5.70 1.38; O 6.54 0.52 0.75; O -0.73 8.31 1.58; O 3.69 0.61 0.34; O 6.32 5.66 1.35; O 4.93 3.04 1.23; O -3.76 8.00 0.72; O 2.11 8.28 1.13; O 5.02 8.25 0.75; O -0.83 3.09 1.19"}}, {"copies": 17, "per_nm²": 14.1, "mean_of_all_copies_eV": {"rev-vdW-DF2": -4.36, "r²SCAN+rVV10": -4.49, "optB88-vdW": -4.53, "RPBE": -3.83}, "in_rev-vdW-DF2": {"copies_by_their_bonds": {"O to 3 Al": 14, "O to 2 Al": 1, "O to 2 Al and 1 Ni": 1, "O to 3 Al and 1 Ni": 1}, "bonds_to_the_slab_Å": {"O–Al": "1.71 to 2.12", "O–Ni": "2.10 to 2.11"}, "to_the_nearest_other_copy_Å": "2.42 to 2.90", "copies_under_a_slab_atom": 1, "mean_bader_charge_e": -1.69, "work_function_eV": 4.6, "largest_move_of_a_slab_atom_Å": 1.61, "the_last_copy_is_bonded": "O to 3 Al and 1 Ni", "the_last_copy's_wavenumbers_cm-1": "287 440 546", "structure_Å": "O 2.85 3.66 0.94; O 1.40 0.53 1.40; O -3.77 8.30 0.82; O 7.24 1.02 1.08; O 0.20 4.01 0.71; O 2.00 8.70 0.80; O 8.28 3.56 1.83; O 10.35 1.39 1.13; O 6.30 5.78 0.69; O 0.51 6.31 1.41; O 3.43 6.07 1.22; O 5.13 8.62 0.72; O -2.50 5.92 0.77; O 5.56 3.22 0.57; O -1.26 8.63 1.27; O 3.82 1.06 1.02; O 5.78 0.38 -0.82"}}, {"copies": 19, "per_nm²": 15.7, "mean_of_all_copies_eV": {"rev-vdW-DF2": -4.3, "r²SCAN+rVV10": -4.43, "optB88-vdW": -4.47, "RPBE": -3.75}, "in_rev-vdW-DF2": {"copies_by_their_bonds": {"O to 3 Al": 12, "O to 2 Al and 1 Ni": 3, "O to 2 Al": 2, "O to 3 Al and 1 Ni": 2}, "bonds_to_the_slab_Å": {"O–Al": "1.73 to 2.02", "O–Ni": "1.99 to 2.20"}, "to_the_nearest_other_copy_Å": "2.45 to 2.93", "copies_under_a_slab_atom": 5, "mean_bader_charge_e": -1.67, "work_function_eV": 4.74, "largest_move_of_a_slab_atom_Å": 1.53, "the_last_copy_is_bonded": "O to 3 Al", "the_last_copy's_wavenumbers_cm-1": "382 502 634", "structure_Å": "O 7.86 3.11 1.35; O 6.51 0.52 0.67; O 6.38 5.73 1.37; O 3.45 5.65 1.43; O -2.59 9.75 2.16; O 9.30 0.57 1.29; O -0.71 8.35 0.44; O 0.56 5.32 0.94; O 0.51 0.47 1.24; O 2.66 9.35 -0.78; O -0.72 3.24 1.17; O -3.95 8.18 0.47; O 2.01 8.18 1.37; O -1.56 4.76 -0.93; O 4.96 8.26 0.81; O -2.42 6.33 1.16; O 3.58 0.83 -0.04; O 2.20 2.73 1.36; O 4.98 3.03 1.17"}}], "denser_layers": "With 20 copies PET-MAD's relaxations left no such layer: two copies came within bonding distance (45 starts); one of the slab's atoms left its site (19 starts). DFT didn't try that count. So the last row is where the search ended, and a real layer may saturate before or after it.", "unevenness": "In rev-vdW-DF2 these counts lie above patches of a thinner and a denser layer: 10 (0.93 eV a cell), 13 (1.12 eV a cell), 17 (0.50 eV a cell). Either the copies gather into islands, or the denser layer rebuilds the face, or the cell or the search missed a lower arrangement.", "whether_the_methods_agree_on_further_copies": {"margin_eV": 0.05, "on_each_member's_sign": {"agree": 3, "disagree": 0}, "on_each_pair's_order": {"agree": 2, "disagree": 0, "too_close_to_tell": 1}}, "doubts": ["Some of these results are doubtful; see the notes after them."], "notes_on_the_results": {"doubts": ["With 8, 10, 13, 15, 16, 17, 19 in the cell, atoms of the slab move by up to 1.6 Å, which the listed structures don't show. So those energies include a lifting of atoms or a rebuilding of the face, which wasn't searched for itself. They can lie several eV a cell above the lowest, so no further copy's energy is listed between such a row and the next."]}, "run_times": ["a search for a fragment's layers with the learned potential PET-MAD (110 atoms): 4,088 s on 16 vCPUs (AMD EPYC).", "anneals by molecular dynamics, and relaxations with a learned potential, and not DFT, 10 runs (91 to 109 atoms): 79 to 114 s each on one shared H100.", "relaxations with a learned potential, and not DFT, 10 runs (91 to 109 atoms): 1 to 2 s each on one shared H100.", "rev-vdW-DF2 relaxation of a slab in our DFT code, 39 runs (90 to 109 atoms): 31 to 220 s each on 16 vCPUs (AMD EPYC, Intel Xeon).", "rev-vdW-DF2 single point on a slab in our DFT code, with a search for lower electronic states, 12 runs (90 to 109 atoms): 27 to 661 s each on 16 vCPUs (AMD EPYC, Intel Xeon).", "r²SCAN+rVV10 single point on a slab in our DFT code, with a search for lower electronic states, 11 runs (90 to 109 atoms): 115 to 444 s each on 16 vCPUs (AMD EPYC, Intel Xeon).", "optB88-vdW single point on a slab in our DFT code, with a search for lower electronic states, 11 runs (90 to 109 atoms): 34 to 138 s each on 16 vCPUs (AMD EPYC, Intel Xeon).", "RPBE single point on a slab in our DFT code, with a search for lower electronic states, 11 runs (90 to 109 atoms): 32 to 133 s each on 16 vCPUs (AMD EPYC, Intel Xeon).", "rev-vdW-DF2 force constants of an adsorbate by finite differences in our DFT code, 10 runs (91 to 109 atoms): 62 to 208 s each on 16 vCPUs (AMD EPYC, Intel Xeon)."]}